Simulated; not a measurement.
{"formula": "C11H9CeN2O7", "space_group": "P-1", "property": "electric field gradients and quadrupole couplings", "method": {"name": "r²SCAN+rVV10", "program": "dft", "known_error": "In our tests on 74 crystals, none a known magnet or with a U, 83 quadrupole couplings lay typically 10% from the measured ones, but small ones can be far off, and in four salts with nearly degenerate d orbitals Fe's Mössbauer splittings were mostly 1.6 to 3 times too large."}, "notes": ["The gradients are for atoms at rest. Vzz is the tensor's principal value of largest size. A coupling is the size of eQVzz/h, for the isotope's tabulated quadrupole moment Q (Stone, IAEA, INDC(NDS)-0833, 2021). A site's number counts its element's sites in the structure's order.", "Spin–orbit coupling is left out, which can move the gradients at and beside Ce. In our tests it moved some heavy elements' by next to nothing, and Bi's in Bi₂Se₃ by over half.", "The gradients are those of the magnetic state, whose order, uneven filling of the orbitals or slight distortion can give a site a gradient or an asymmetry that the structure's symmetry forbids. Where it makes a site's atoms differ, the largest is given. An NQR line leaves out the hyperfine field of that order, which would split it.", "Our tests had no ²H, and no ¹⁴N in a molecule. Where water or a CH₃, NH₃ or NH₄ group turns, a measured coupling is an average, and can be far smaller.", "The remaining notes are on the crystal's structure and ground state.", "r²SCAN leaves the 4f electron of trivalent Ce at the Fermi level, which can make an insulator a metal. A partly filled 4f shell has several states in r²SCAN, and a calculation can end in one that is up to 0.1 eV per atom above the lowest.", "r²SCAN+rVV10 can choose the wrong magnetic order, or give one to a crystal that really has none."], "caution": "Some of these results are doubtful; see the notes after them.", "structure": {"cell": {"a": 7.449, "b": 8.798, "c": 9.684, "alpha": 86.08, "beta": 86.81, "gamma": 85.96}, "sites": [["N", "2i", 0.1231, 0.3015, 0.2157], ["N", "2i", 0.1403, 0.7543, 0.8597], ["H", "2i", 0.091, 0.7669, 0.6443], ["H", "2i", 0.204, 0.7157, 0.1512], ["H", "2i", 0.2759, 0.7753, 0.8512], ["H", "2i", 0.2865, 0.7228, 0.4554], ["H", "2i", 0.3327, 0.1106, 0.7284], ["H", "2i", 0.3918, 0.4007, 0.0143], ["H", "2i", 0.3698, 0.8858, 0.4456], ["H", "2i", 0.3756, 0.0377, 0.8998], ["H", "2i", 0.4663, 0.8499, 0.1989], ["Ce", "2i", 0.3491, 0.3588, 0.3978], ["C", "2i", 0.017, 0.3469, 0.6425], ["C", "2i", 0.0369, 0.7128, 0.9758], ["C", "2i", 0.0397, 0.7429, 0.7494], ["C", "2i", 0.0638, 0.3497, 0.791], ["C", "2i", 0.073, 0.6966, 0.1151], ["C", "2i", 0.1298, 0.3208, 0.0724], ["C", "2i", 0.2334, 0.3834, 0.838], ["C", "2i", 0.2649, 0.37, 0.9791], ["C", "2i", 0.3834, 0.4434, 0.7465], ["C", "2i", 0.4375, 0.063, 0.797], ["C", "2i", 0.475, 0.0773, 0.2637], ["O", "2i", 0.1215, 0.2717, 0.5612], ["O", "2i", 0.1342, 0.5922, 0.3915], ["O", "2i", 0.3595, 0.4867, 0.619], ["O", "2i", 0.3691, 0.066, 0.3701], ["O", "2i", 0.3821, 0.78, 0.4875], ["O", "2i", 0.4671, 0.5423, 0.2035], ["O", "2i", 0.4872, 0.7923, 0.79]], "relaxed_in": "r²SCAN+rVV10", "starting_structure": "a measured one from the Crystallography Open Database"}, "values": {"sites": {"N1": {"Vzz_1e21_V_per_m2": -6.04, "asymmetry": 0.48, "Vzz_axis": "at 50° to its shortest bond (to C)", "isotope": "14N", "quadrupole_coupling_size_MHz": 2.99, "highest_NQR_line_MHz": 2.6}, "N2": {"Vzz_1e21_V_per_m2": -4.34, "asymmetry": 0.72, "Vzz_axis": "at 89° to the line to its nearest atom, an H", "isotope": "14N", "quadrupole_coupling_size_MHz": 2.15, "highest_NQR_line_MHz": 2.0}, "H1": {"Vzz_1e21_V_per_m2": 2.84, "asymmetry": 0.07, "isotope": "2H", "quadrupole_coupling_size_MHz": 0.196, "highest_NQR_line_MHz": 0.151}, "H2": {"Vzz_1e21_V_per_m2": 2.86, "asymmetry": 0.08, "isotope": "2H", "quadrupole_coupling_size_MHz": 0.198, "highest_NQR_line_MHz": 0.152}, "H3": {"Vzz_1e21_V_per_m2": 2.47, "asymmetry": 0.16, "isotope": "2H", "quadrupole_coupling_size_MHz": 0.171, "highest_NQR_line_MHz": 0.135}, "H4": {"Vzz_1e21_V_per_m2": 3.59, "asymmetry": 0.12, "isotope": "2H", "quadrupole_coupling_size_MHz": 0.248, "highest_NQR_line_MHz": 0.194}, "H5": {"Vzz_1e21_V_per_m2": 2.69, "asymmetry": 0.02, "isotope": "2H", "quadrupole_coupling_size_MHz": 0.186, "highest_NQR_line_MHz": 0.141}, "H6": {"Vzz_1e21_V_per_m2": 2.84, "asymmetry": 0.04, "isotope": "2H", "quadrupole_coupling_size_MHz": 0.196, "highest_NQR_line_MHz": 0.149}, "H7": {"Vzz_1e21_V_per_m2": 3.0, "asymmetry": 0.13, "isotope": "2H", "quadrupole_coupling_size_MHz": 0.208, "highest_NQR_line_MHz": 0.162}, "H8": {"Vzz_1e21_V_per_m2": 2.84, "asymmetry": 0.03, "isotope": "2H", "quadrupole_coupling_size_MHz": 0.196, "highest_NQR_line_MHz": 0.149}, "H9": {"Vzz_1e21_V_per_m2": 2.82, "asymmetry": 0.03, "isotope": "2H", "quadrupole_coupling_size_MHz": 0.195, "highest_NQR_line_MHz": 0.148}, "Ce": {"Vzz_1e21_V_per_m2": null}, "C1": {"Vzz_1e21_V_per_m2": 3.99, "asymmetry": 0.33}, "C2": {"Vzz_1e21_V_per_m2": -2.76, "asymmetry": 0.15}, "C3": {"Vzz_1e21_V_per_m2": -2.71, "asymmetry": 0.62}, "C4": {"Vzz_1e21_V_per_m2": 2.04, "asymmetry": 0.4}, "C5": {"Vzz_1e21_V_per_m2": 2.35, "asymmetry": 0.22}, "C6": {"Vzz_1e21_V_per_m2": -2.27, "asymmetry": 0.37}, "C7": {"Vzz_1e21_V_per_m2": 1.49, "asymmetry": 0.74}, "C8": {"Vzz_1e21_V_per_m2": 3.32, "asymmetry": 0.23}, "C9": {"Vzz_1e21_V_per_m2": 3.73, "asymmetry": 0.46}, "C10": {"Vzz_1e21_V_per_m2": 0.69, "asymmetry": 0.38}, "C11": {"Vzz_1e21_V_per_m2": 4.17, "asymmetry": 0.42}, "O1": {"Vzz_1e21_V_per_m2": -12.6, "asymmetry": 0.61, "isotope": "17O", "quadrupole_coupling_size_MHz": 7.79, "highest_NQR_line_MHz": 2.2}, "O2": {"Vzz_1e21_V_per_m2": -13.6, "asymmetry": 0.56, "isotope": "17O", "quadrupole_coupling_size_MHz": 8.43, "highest_NQR_line_MHz": 2.4}, "O3": {"Vzz_1e21_V_per_m2": -11.4, "asymmetry": 0.87, "isotope": "17O", "quadrupole_coupling_size_MHz": 7.08, "highest_NQR_line_MHz": 1.91}, "O4": {"Vzz_1e21_V_per_m2": -10.3, "asymmetry": 0.78, "isotope": "17O", "quadrupole_coupling_size_MHz": 6.4, "highest_NQR_line_MHz": 1.76}, "O5": {"Vzz_1e21_V_per_m2": -13.2, "asymmetry": 0.78, "isotope": "17O", "quadrupole_coupling_size_MHz": 8.2, "highest_NQR_line_MHz": 2.25}, "O6": {"Vzz_1e21_V_per_m2": -12.3, "asymmetry": 0.47, "isotope": "17O", "quadrupole_coupling_size_MHz": 7.61, "highest_NQR_line_MHz": 2.2}, "O7": {"Vzz_1e21_V_per_m2": -10.9, "asymmetry": 0.73, "isotope": "17O", "quadrupole_coupling_size_MHz": 6.75, "highest_NQR_line_MHz": 1.87}}}, "ground_state": {"method": "r²SCAN+rVV10", "program": "dft", "energy_above_hull_meV_per_atom": 151, "magnetic_order": "ferromagnetic", "kind_of_order_is_decided_in_this_method": false}, "notes_on_the_results": {"notes": ["In 10²¹ V/m², Vzz comes out as −4.04 (asymmetry 0.80) at Ce. That isn't given as a value, since the f shell may be partly filled, and this calculation can't be relied on for which of its orbitals are filled.", "By Löwdin's projections, N1's p orbital along the axis of Vzz holds 1.50 electrons, and the two across it 1.21 each on average; N2's p orbital along the axis of Vzz holds 1.50 electrons, and the two across it 1.25 each on average. These counts move charge from anions to cations, so they compare only between sites with like neighbours, and to about 0.03 electron. In our tests such counts followed large changes of a gradient, but not always those of about 10%.", "Where the asymmetry is near 1, Vzz's sign and axis say little.", "The remaining notes are on the crystal's structure and ground state.", "The magnetic order is undecided, since the lowest states are too close to rank with confidence.", "The gap depends on the order: in r²SCAN+rVV10 and on the same k-points, another state, with opposed spins and no net moment, has a gap that is 0.06 eV wider.", "Beside the open 4f shell of trivalent Ce, the gap in r²SCAN+rVV10 usually opens at the 4f levels, and one of this size was typically a third of HSE06's in our tests."]}, "run_times": {"this_property": ["r²SCAN+rVV10 single point with electric field gradients (60 atoms, 72 k-points, spin-polarised): 5.8 min on 16 vCPUs (AMD EPYC).", "r²SCAN+rVV10 single point (60 atoms, 72 k-points, spin-polarised): 10 min on 16 vCPUs (AMD EPYC).", "Together these used 4.2 vCPU-hours."]}}